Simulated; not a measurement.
{"formula": "MnPt5Bi", "space_group": "P4/mmm", "property": "relaxed structure and formation energy", "method": {"name": "r²SCAN", "program": "dft", "known_error": "On magnetic metals in our tests, it missed measured formation enthalpies by 0.08 eV per atom and volumes by 2% on average. Its competing phases and elements may have used any of our builds. Put on one zero, their energies agreed within 0.13 meV per atom in nine of ten, but about one magnetic run in fifty ended in another state."}, "notes": ["A learned potential took the relaxation's first steps, and DFT finished it. No distortion of lower symmetry was looked for, except any that an order of spins or orbitals brings, so the crystal may be unstable against one.", "The values with spin–orbit coupling rest on a further run, with no atom moved and the spins started along c. All the others leave it out. In our tests on four compounds of Pb, formation energies lay 0.12 eV per atom below measured enthalpies on average without the coupling, and 0.03 below with it.", "The hull is built from a list of measured and predicted phases of these elements, in the same method. Most of those were relaxed by a learned potential and then loosely by DFT, which in a few left the potential's cell as it was.", "In our tests the cohesive energies of 22 transition metals missed by 0.4 eV per atom on average, and a compound carries its elements' errors in proportion.", "Without spin–orbit coupling, which lowers free atoms of Tl, Pb, Bi and Po, the cohesive energy is too high.", "The states at the Fermi level are averaged over about 0.1 eV.", "A label such as Pt1 counts that element's sites, in the structure's order.", "The formation energy is relative to antiferromagnetic δ-Mn (lower in r²SCAN than its usual form), fcc Pt and rhombohedral Bi.", "Our list of phases has no other structure of this formula, so none was compared.", "r²SCAN can give a metal moments that are too large, or that the real one lacks, and can choose the wrong order."], "structure": {"cell": {"a": 3.93, "c": 7.952}, "sites": [["Mn", "1a", 0, 0, 0], ["Pt", "1c", 0.5, 0.5, 0], ["Pt", "4i", 0, 0.5, 0.2439], ["Bi", "1d", 0.5, 0.5, 0.5]], "relaxed_in": "r²SCAN", "before_relaxation": {"source": "a calculated one from the Alexandria database", "space_group": "P4/mmm", "cell": {"a": 3.943, "c": 8.075}, "sites": [["Mn", "1a", 0, 0, 0], ["Pt", "1c", 0.5, 0.5, 0], ["Pt", "4i", 0, 0.5, 0.2416], ["Bi", "1d", 0.5, 0.5, 0.5]]}}, "values": {"formation_energy_eV_per_atom": -0.326, "energy_above_hull_meV_per_atom": 53, "cohesive_energy_eV_per_atom": 5.17, "band_gap_eV": 0.0, "states_at_fermi_level_per_eV_per_atom": 0.45, "unenhanced_sommerfeld_coefficient_mJ_per_K2_per_mol_of_atoms": 1.06, "density_g_per_cm3": 16.76, "volume_Å3_per_atom": 17.54, "magnetic_order": "ferromagnetic", "kind_of_order_is_decided_in_this_method": true, "net_moment_μB_per_formula_unit": 4.74, "formation_energy_with_spin_orbit_eV_per_atom": -0.266, "band_gap_with_spin_orbit_eV": 0.0, "states_at_fermi_level_with_spin_orbit_per_eV_per_atom": 0.47, "dimensions_of_bonding": 3, "is_polar": false, "nearest_neighbours_Å": {"Mn–Pt": 2.76, "Pt–Pt": 2.76, "Pt–Bi": 2.83}, "neighbours": {"Mn": "12 Pt (8 at 2.76 and 4 at 2.78 Å) [cuboctahedron]", "Pt1": "8 Pt at 2.76 Å and 4 Mn at 2.78 Å [cuboctahedron]", "Pt2": "2 Mn at 2.76 Å, 6 Pt (2 at 2.76 and 4 at 2.78 Å) and 2 Bi at 2.83 Å", "Bi": "8 Pt at 2.83 Å"}, "shortest_distances_of_other_pairs_Å": {"Mn–Mn": 3.93, "Bi–Bi": 3.93}, "lowest_mixture_of_other_formulas": [{"formula": "MnPt5", "space_group": "Cmmm", "share_of_atoms": 0.429, "formation_energy_eV_per_atom": -0.357, "structure_is_from": "Alexandria"}, {"formula": "PtBi", "space_group": "P6_3/mmc", "share_of_atoms": 0.286, "formation_energy_eV_per_atom": -0.277, "structure_is_from": "the Materials Project"}, {"formula": "MnPt3", "space_group": "Pm-3m", "share_of_atoms": 0.286, "formation_energy_eV_per_atom": -0.515, "structure_is_from": "the Materials Project"}], "energy_above_that_mixture_meV_per_atom": 53}, "run_times": {"relaxation_and_ground_state": ["The learned potential PET-OMat, first guess at the structure, which DFT may not use (7 atoms): 10 s on 4 vCPUs (AMD EPYC).", "r²SCAN single point, 10 runs (spin-polarised): from 9 s (7 atoms, 300 k-points, light settings) to 28 s (7 atoms, 784 k-points) on 4 vCPUs (AMD EPYC), summing to 2.7 min.", "r²SCAN single point, 5 runs (spin-polarised): from 12 s (14 atoms, 150 k-points, light settings) to 52 s (28 atoms, 196 k-points) on 16 vCPUs (AMD EPYC), summing to 1.9 min.", "r²SCAN relaxation (7 atoms, 294 k-points, spin-polarised, 5 steps): 10 s on 16 vCPUs (AMD EPYC).", "r²SCAN single point with band energies (7 atoms, 784 k-points, bands at 186 k-points, spin-polarised): 15 s on 16 vCPUs (AMD EPYC).", "r²SCAN single point with density of states (7 atoms, 144 k-points, 1,152-point k-mesh for the density of states, spin-polarised): 22 s on 4 vCPUs (AMD EPYC).", "r²SCAN+SOC single point with density of states (7 atoms, 144 k-points, 1,152-point k-mesh for the density of states): 17 s on 16 vCPUs (AMD EPYC).", "Together these used 54 vCPU-minutes."]}}